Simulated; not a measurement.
{"title": "Li dissolved in Nb", "series": ["Guests in Nb, between the sites", "Guests in Nb, on the host's site", "Li in elemental metals, between the sites", "Li in elemental metals, on the host's site"], "method": "Plane-wave PAW DFT in our DFT code, in a neutral periodic cell of the ideal crystal, of fixed size, at 0 K, with no zero-point energy or spin–orbit coupling. The learned potential PET-OMat-S 1.0 proposed starting structures, and gives none of the values. r²SCAN relaxed them with quicker settings: a 2×2×2 k-mesh, a smearing of 0.2 eV, coarser grids, larger cores for a host's late metals, and plane waves that fade out around 390 eV. r²SCAN's energies are single points at those structures, on a 5×5×5 mesh (interpolated from a coarser one) with that cutoff at 390 eV and a search for lower electronic and magnetic states, and are extrapolated from a smearing of 0.1 eV to none. PBEsol, RPBE and optB86b-vdW gave single points on the coarse mesh, with spin only where r²SCAN has moments and with those structures stretched to each one's own lattice, and take r²SCAN's correction for the mesh.", "definitions": "A solution energy is that of putting one guest atom in the crystal, and is positive where that costs energy. The guest comes from body-centred cubic Li. A removed host atom joins the host. A relaxation volume is by how much the defect would swell a free crystal, from the cell's pressure. The strain energy is roughly what that swelling would take off the solution energy, and hasn't been taken off. A route's highest saddle includes the making of any vacancy, and so is its activation energy in equilibrium, along its easiest direction. Routes and sites that aren't listed aren't compared, and may be lower.", "known_errors": "These solution energies haven't been checked against measurements. Fast diffusers' activation energies in Ti and Zr were on average 24% off the measured ones. That misses our mark for the values. In metals, solutes' activation energies by vacancies were on average 6% off the measured ones, and their differences 74%. That misses our mark for the differences. In tests, a final mesh 1.6 times as dense moved 9 solution energies by 0.03 eV on average (0.9% of their size, and 0.06 eV at most). Cells of twice the size moved 15 solution energies by 0.05 eV on average (1.4% of their size, and 0.19 eV at most). VASP in our DFT code's place moved 9 solution energies by 0.01 eV on average (0.3% of their size, and 0.03 eV at most).", "doubts": ["Some of these results are doubtful; see the notes after them."], "host": {"name": "Nb", "structure": "body-centred cubic", "space_group": "Im-3m (229)", "r²SCAN lattice constants, Å": [3.304, 3.304, 3.304], "r²SCAN bulk modulus, GPa": 175, "supercell": "108 sites, at least 14.02 Å from their images"}, "sites": {"on the Nb site": {"solution energy, eV": {"r²SCAN": 1.41, "PBEsol": 1.38, "RPBE": 1.27, "optB86b-vdW": 1.36}, "agreement": "r²SCAN, PBEsol, RPBE and optB86b-vdW put it from 1.27 to 1.41 eV, a spread of 10% of r²SCAN's value.", "in r²SCAN": {"guest's nearest atoms' distances, Å": {"Nb": [2.87, 2.87, 2.87, 2.87, 2.87, 2.87, 2.88, 2.88, 3.31, 3.31, 3.31, 3.31, 3.31, 3.31]}, "guest's Bader charge, e": 0.82, "guest's Bader volume, Å³": 3.2, "guest's moment, μB": 0.0, "relaxation volume, Å³": -2.8, "those distances in the perfect crystal, Å": {"Nb": [2.86, 2.86, 2.86, 2.86, 2.86, 2.86, 2.86, 2.86, 3.3, 3.3, 3.3, 3.3, 3.3, 3.3]}, "guest's distance from the site, Å": 0.0, "largest move of a host atom, Å": 0.02, "strain energy of the fixed cell, eV": 0.0, "atoms around the guest (x y z from it, Å)": "Nb 1.66 1.65 1.66; Nb 1.66 1.65 -1.66; Nb -1.66 1.66 1.65; Nb -1.66 -1.66 1.66; Nb 1.65 -1.66 -1.66; Nb -1.66 -1.65 -1.66; Nb -1.66 1.66 -1.66; Nb 1.66 -1.66 1.66; Nb 3.31 0.00 0.00; Nb 0.00 3.31 0.00; Nb 0.00 -3.31 0.00; Nb 0.00 -0.01 3.31; Nb -3.31 0.00 0.00; Nb 0.00 0.00 -3.31"}}, "added, as an interstitial": {"solution energy, eV": {"r²SCAN": 3.34, "PBEsol": 3.58, "RPBE": 3.4, "optB86b-vdW": 3.53}, "agreement": "r²SCAN, PBEsol, RPBE and optB86b-vdW put it from 3.34 to 3.58 eV, a spread of 7% of r²SCAN's value.", "in r²SCAN": {"form": "The guest lies off the sites, 1.46 Å from the nearest.", "guest's nearest atoms' distances, Å": {"Nb": [2.16, 2.29, 2.29, 2.6, 2.6]}, "guest's Bader charge, e": 0.76, "guest's Bader volume, Å³": 2.7, "guest's moment, μB": 0.0, "relaxation volume, Å³": 15.0, "atoms around the guest (x y z from it, Å)": "Nb 1.52 -0.01 -1.53; Nb -0.79 2.00 0.79; Nb -0.79 -2.01 0.78; Nb 1.06 -0.01 2.37; Nb -2.37 -0.01 -1.06; Nb 2.66 1.63 0.60; Nb -2.25 -0.01 2.25; Nb -0.60 1.63 -2.67; Nb -0.60 -1.65 -2.67; Nb 2.67 -1.65 0.60", "strain energy of the fixed cell, eV": 0.06}}}, "compared": {"lowest of these sites": {"r²SCAN": "Nb site", "PBEsol": "Nb site", "RPBE": "Nb site", "optB86b-vdW": "Nb site"}, "each route's highest saddle over the guest on its lowest site, eV": {"as an interstitial": {"r²SCAN": 1.95, "PBEsol": 2.22, "RPBE": 2.14, "optB86b-vdW": 2.17}, "by vacancies": {"r²SCAN": 3.18, "PBEsol": 3.26, "RPBE": 3.0, "optB86b-vdW": 3.19}}, "lowest of these routes": {"r²SCAN": "as an interstitial", "PBEsol": "as an interstitial", "RPBE": "as an interstitial", "optB86b-vdW": "as an interstitial"}}, "notes_on_the_results": {"doubts": ["The route as an interstitial has doubts, which its own record lists."]}, "run_times": ["r²SCAN relaxation of the perfect supercell, in our DFT code (108 atoms): 98 s on 16 vCPUs (AMD EPYC).", "r²SCAN single points at the full cutoff, on the fine mesh with a search for lower electronic states, and on the coarse mesh, in our DFT code, 4 runs (108 to 109 atoms): 810 to 1,213 s each on 16 vCPUs (AMD EPYC, Intel Xeon).", "single points in PBEsol, RPBE, optB86b-vdW, in our DFT code, 3 runs (108 to 109 atoms): 197 to 706 s each on 8 vCPUs (AMD EPYC, AMD EPYC 9755, Intel Xeon).", "relaxations of a reference crystal or molecule in each functional, in our DFT code, 4 runs (1 to 2 atoms): 5 to 13 s each on 8 vCPUs (AMD EPYC).", "a search for single sites' forms with the learned potential PET-OMat-S 1.0, which only proposes structures (108 atoms): 33 s on 4 vCPUs (Intel Xeon).", "r²SCAN relaxations of one site, in our DFT code (108 atoms): 119 s on 8 vCPUs (AMD EPYC).", "a search for forms and paths with the learned potential PET-OMat-S 1.0, which only proposes structures (109 atoms): 234 s on 8 vCPUs (AMD EPYC).", "a stretch of the search for the lowest path, which is many r²SCAN relaxations and elastic bands, in our DFT code, 3 runs (109 atoms): 2,275 to 3,430 s each on 16 vCPUs (AMD EPYC, Intel Xeon)."]}